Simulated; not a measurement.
{"formula": "Pd2AuAl2", "space_group": "P4/mbm", "property": "optical response and colour of a metal", "method": {"name": "r²SCAN", "program": "dft", "known_error": "In our tests on 21 metals, its reflectance near 633 nm missed the measured one by 4 percentage points in the median, but by 19 to 28 in copper, TiN and AuAl₂, and in an earlier test by 38 in VN."}, "notes": ["The spectrum is that of independent particles, without local fields or spin–orbit coupling. The free electrons' damping isn't calculated, but taken as 0.1 eV. The transitions between bands are smeared by 0.1 eV, and their lifetimes, which would smooth peaks and dips, are left out.", "A reflectance is a flat surface's at normal incidence, and the colour is that of its mirror reflection in daylight. They and ε are means over polarisations. The film is free-standing and has that mean ε, and the sunlight is AM1.5G. The sphere is far smaller than the wavelength, and a value for a range is a mean over photon energy. The dip is the lowest clear local minimum from 390 to 750 nm, and its place is only rough.", "r²SCAN puts the filled d bands of Au too high, so any transitions from them begin too low, in a true metal by some tenths of an eV.", "The lowest plasmon is taken as the first energy at which ε₁ rises through zero with an ε₂ under 2, or under 5 if that zero is sharp. The strongest peak of energy loss can lie far higher. Over 8 eV ε₁ often grazes zero, so the plasmon can be many eV wide, and another zero could have counted. Its energy hasn't been tested against measurement."], "structure": {"cell": {"a": 7.151, "c": 2.965}, "sites": [["Pd", "4g", 0.1484, 0.6484, 0], ["Au", "2b", 0, 0, 0.5], ["Al", "4h", 0.3551, 0.8551, 0.5]], "relaxed_in": "r²SCAN", "starting_structure": "a calculated one from the Alexandria database"}, "values": {"unscreened_plasma_energy_of_free_electrons_eV": 5.33, "least_unscreened_plasma_energy_over_polarisations_eV": 4.87, "polarisation_of_plasmon_and_onset": "along c", "lowest_plasmon_eV": 12.1, "interband_onset_eV": null, "reflectance_percent": {"450 nm": 50, "550 nm": 42, "633 nm": 50, "650 nm": 52}, "permittivity_at_633_nm": {"ε1": 0.42, "ε2": 12}, "dip_in_reflectance": {"wavelength_nm": 560, "reflectance_percent": 41}, "interband_ε2": {"0.5 eV": 43, "0.75 eV": 27, "1 eV": 24, "1.25 eV": 20, "1.5 eV": 19, "2 eV": 12, "3 eV": 12, "5 eV": 5.2}, "colour_CIELAB": {"L*": 73, "a*": 5, "b*": -6, "C*": 8}, "sunlight_absorbed_by_an_opaque_piece_percent": 41, "daylight_through_a_10_nm_film_percent": 31, "width_of_hyperbolic_range_eV": 0.0, "absorption_of_a_small_sphere_in_water_um2_per_um3": {"400 to 700 nm": 18, "700 to 1350 nm": 6.7}, "mean_interband_ε2_from_800_to_2500_nm": 25}, "ground_state": {"method": "r²SCAN", "program": "dft", "energy_above_hull_meV_per_atom": 56, "magnetic_order": "none"}, "notes_on_the_results": {"notes": ["The free electrons' plasma energy is 5.33 eV (4.9 across c and 6.2 along c). The plasmon is given for light polarised along c, where the crystal conducts best. That polarisation's ε₁ first rises through zero at 2.15 eV, but with an ε₂ of 5.1 that is too damped to count as a plasmon. The lowest zero that is sharp, or has little loss, is the plasmon at 12.10 eV.", "Up to 8 eV, the mean ε₂ of the transitions between bands has a local peak of 18 at 2.6 eV. For light polarised along c, the ε₂ of the transitions between bands is already over 1 at 0.3 eV, the lowest energy that is looked at, so no onset is given. A clear window, in which it stays under 1 just above the plasmon, is looked for only where the plasmon lies under 5 eV.", "At 633 nm, by axis, ε is 3.1 + 15i across c and −4.9 + 5.5i along c. Depending on the polarisation, it reflects 46% across c and 58% along c, a contrast of 12 points.", "Between 0.5 and 5 eV, a small sphere of it in water absorbs with its most prominent peak at 2.04 eV, where its cross-section for each volume is 22 μm² per μm³ and ε is −2.8 + 5.0i for the polarisation that absorbs most. By 5 eV that cross-section has risen further, to 70. The sphere's plasmon needs ε₁ near −3.5 and a small ε₂.", "From 2.71 eV to 3.73 eV, ε₁ is negative for one polarisation and positive for another, and that is the widest of several such stretches. But to count as hyperbolic it has to be larger in size than ε₂ in both, and no such range is 0.05 eV wide. Within that stretch it comes nearest at 3.20 eV, where ε is −4.9 + 13i across c and 3.9 + 10i along c."]}, "run_times": {"this_property": ["r²SCAN single point with independent-particle optics (10 atoms, 400 k-points, 200-point k-mesh for the optics, 129 bands, k·p interpolation between the k-points): 79 s on 4 vCPUs (AMD EPYC)."]}}